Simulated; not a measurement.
{"formula": "Ba4SnS5", "space_group": "I4", "property": "spontaneous polarisation and its reversal", "method": {"name": "r²SCAN+rVV10, by the Berry phase along a path from a relaxed non-polar structure, at 0 K", "program": "The DFT code, with our own scripts for that structure, the path, the branch and the barrier", "known_error": "In our tests on 22 ferroelectric phases, the polarisation at 0 K was typically 28% from the one measured at finite temperature and usually too high, by half or more in all five with barriers under 5 meV per atom. At worst it was 6.6 times the measured one in SrBi₂Ta₂O₉ and 3.5 times in Sn₂P₂S₆, or 1.9 and 2.3 times other published values, which we took up only after seeing those misses. No measurement tests the barrier or the field."}, "notes": ["The polarisation is the change from the reference, a non-polar structure halfway to the reversed crystal, on the one branch that the Berry phase follows over 5 points of a path from there to the crystal, which are interpolated and not relaxed. It is the charge that this route carries, and one that moves other atoms, or turns whole molecules, can give another size or the opposite sign.", "The reference was relaxed with its symmetry held, and is given with its own axes, origin and order of sites.", "The shifts of the crystal's sites run from the reference to the crystal, and are measured from the mean of the S atoms.", "The reference is the top of the path. Another route could be easier.", "The ideal field comes from the path's steepest slope of the energy against the polarisation, with the whole crystal turning over at once. Real crystals switch at far lower fields, by moving the walls between domains, if they don't break down first.", "References were sought only in the crystal's primitive cell. An antipolar order that needs a larger cell wasn't tried, and could lie far lower, even below the crystal.", "Where a cation has a lone pair, as Pb, Bi and Sn can, r²SCAN can greatly overstate the polar distortion, as it did in PbTiO₃ and Sn₂P₂S₆.", "The values leave out spin–orbit coupling.", "The remaining notes are on the crystal's structure and ground state.", "The gap in r²SCAN+rVV10 is typically 20 to 30% too narrow, by our tests."], "caution": "Some of these results are doubtful; see the notes after them.", "values": {"spontaneous_polarisation_μC_per_cm2": 13.1, "switching_barrier_upper_bound_meV_per_atom": 22.3, "polar_well_depth_upper_bound_meV_per_atom": 22.3, "ideal_switching_field_upper_bound_MV_per_cm": 14.4, "its_components_along_the_axes_μC_per_cm2": {"c": -13.1}, "quanta_between_branches_μC_per_cm2": {"c": 32.6}, "shifts_along_the_polarisation_Å": {"Ba": 0.11, "Sn": 0.18, "S1": -0.46, "S2": 0.11}, "reference_band_gap_eV": 1.94, "reference_energy_above_the_crystal_meV_per_atom": 22.3, "reference_structure": {"space_group": "I4/m", "cell": {"a": 9.93, "c": 6.295}, "sites": [["Ba", "8h", 0.2026, 0.4006, 0], ["Sn", "2a", 0, 0, 0], ["S", "2b", 0, 0, 0.5], ["S", "8h", 0.0955, 0.7102, 0]]}}, "structure": {"cell": {"a": 9.921, "c": 6.36}, "sites": [["Ba", "8c", 0.1002, 0.2979, 0], ["Sn", "2a", 0, 0, 0.4881], ["S", "2a", 0, 0, 0.0888], ["S", "8c", 0.0968, 0.2942, 0.499]], "relaxed_in": "r²SCAN+rVV10", "starting_structure": "a calculated one from the Alexandria database"}, "ground_state": {"method": "r²SCAN+rVV10", "program": "dft", "energy_above_hull_meV_per_atom": 41, "magnetic_order": "none"}, "notes_on_the_results": {"notes": ["The path has a gap at every point that was calculated.", "The search went on to far references, which take a large shear, or a shift of over 1.2 Å for some atom or 0.56 Å as a root mean square. Their paths' values are printed only for comparison, since a real crystal may well not switch by so long a route.", "A far one, in space group I4/mmm, lies 215 meV per atom above the crystal. Its unrelaxed path's barrier is 215 meV per atom, and it carries 13.1 μC/cm².", "A far one, in space group P-1, lies 419 meV per atom above the crystal. Its unrelaxed path's barrier is 419 meV per atom, and it carries 19.5 μC/cm²."]}, "run_times": {"this_property": ["r²SCAN+rVV10 relaxation, 2 runs (10 atoms, 32 k-points): 14 s (5 steps) and 17 s (6 steps) on 4 vCPUs (AMD EPYC).", "r²SCAN+rVV10 relaxation, 4 runs (10 atoms): from 7 s (60 k-points, 2 steps) to 16 s (36 k-points, 10 steps) on 16 vCPUs (AMD EPYC), summing to 40 s.", "r²SCAN+rVV10 single point with band energies, 5 runs (10 atoms): from 8 s (32 k-points, bands at 46 k-points) to 15 s (80 k-points, bands at 204 k-points) on 16 vCPUs (AMD EPYC), summing to 49 s.", "r²SCAN+rVV10 single point with band energies, 3 runs (10 atoms, 32 k-points): from 10 s (bands at 11 k-points) to 15 s (bands at 35 k-points) on 4 vCPUs (AMD EPYC), summing to 39 s.", "r²SCAN+rVV10 single point with Berry-phase polarisation, 4 runs (10 atoms, 6×6×6 k-mesh): 16 to 24 s each on 4 vCPUs (AMD EPYC), summing to 78 s.", "r²SCAN+rVV10 single point with Berry-phase polarisation, 19 runs (10 atoms, 6×6×6 k-mesh): 7 to 22 s each on 16 vCPUs (AMD EPYC), summing to 4.4 min.", "The learned potential PET-OMat, screening of polarisation-switching paths (10 atoms, 2 paths): 10 s on 4 vCPUs (Intel Xeon).", "r²SCAN+rVV10 single point (10 atoms, 120 k-points): 8 s on 16 vCPUs (AMD EPYC).", "Together these used 1.8 vCPU-hours."]}}